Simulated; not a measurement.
{"formula": "Y3IrCu3", "space_group": "C2/m", "property": "Mössbauer parameters", "of": {"nucleus": "193Ir"}, "method": {"name": "r²SCAN", "program": "dft", "known_error": "These runs use's own PAW data, which differ from the ground state's."}, "notes": ["Spin–orbit coupling is left out, which can move the gradients at and beside Ir. In our tests it moved some heavy elements' by next to nothing, and Bi's in Bi₂Se₃ by over half."], "values": {"sites": {"Ir": {"isomer_shift_mm_per_s": 2.0, "quadrupole_splitting_mm_per_s": -3.15, "Vzz_1e21_V_per_m2": -19.4, "asymmetry": 0.58, "Vzz_axis": "towards a neighbouring Cu"}}}, "structure": {"cell": {"a": 9.984, "b": 3.98, "c": 14.917, "beta": 106.38}, "sites": [["Y", "4i", 0.0362, 0, 0.3901], ["Y", "4i", 0.1073, 0, 0.9238], ["Y", "4i", 0.2479, 0, 0.2389], ["Ir", "4i", 0.2637, 0, 0.6246], ["Cu", "4i", 0.3625, 0, 0.4657], ["Cu", "4i", 0.3999, 0, 0.9243], ["Cu", "4i", 0.4668, 0, 0.7735]], "relaxed_in": "r²SCAN", "starting_structure": "a calculated one from the Alexandria database"}, "ground_state": {"method": "r²SCAN", "program": "dft", "energy_above_hull_meV_per_atom": 81, "magnetic_order": "none"}, "notes_on_the_results": {"notes": ["The parameters are for atoms at rest. Velocities are for the γ ray of 73 keV. The splitting has the sign of eQVzz, for the ground level's tabulated quadrupole moment Q of +751 mb (Stone, IAEA, INDC(NDS)-0833, 2021).", "By Löwdin's projections in the DFT code, Ir's d orbitals hold 8.29 electrons, and dxy + dx²−y² − (dxz + dyz)/2 − dz² is +0.04, with z along the axis of Vzz. These counts move charge from anions to cations, so they compare only between sites with like neighbours, and to about 0.03 electron. A positive imbalance makes Vzz more positive, but uneven p orbitals, which aren't counted, often outweigh it.", "The isomer shift is against Ir metal, from the density at the nucleus by a straight line that is fitted to the measured shifts of 7 sites. So few sites make the known error itself unsure, and five of them are complex ions, which we calculated in salts of our own choice."]}, "run_times": {"this_property": ["r²SCAN single point with electric field gradients (14 atoms, 800 k-points): 77 s on 16 vCPUs (Intel Xeon).", "r²SCAN single point with electric field gradients on a coarser k-mesh as a check (14 atoms, 400 k-points): 3.6 min on 4 vCPUs (Intel Xeon).", "r²SCAN single point (14 atoms, 400 k-points): 68 s on 16 vCPUs (Intel Xeon).", "Together these used 53 vCPU-minutes."]}}